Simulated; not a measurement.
{"formula": "Ba2SmInSe5", "space_group": "Cmc2_1", "property": "large polarons", "method": {"name": "r²SCAN+rVV10, by Fröhlich's model and Feynman's solution of it, from the band masses, the Born charges and the vibrations at Γ, with the response to a field in r²SCAN", "program": "our DFT code", "known_error": "In our tests on six simple semiconductors and halides, the electrons' coupling lay within 20% of the value that follows from measurements in five (listed by Devreese, arXiv:cond-mat/0004497) and was half of it in CuCl (whose measured phonon we took from memory), and holes, edges of d or f bands and compounds of Pb, Bi or Po weren't tested; none of those tests used our PAW files with 4f in the core."}, "notes": ["Spin–orbit coupling is left out. Where an edge is made of the levels of In or Se, other than s levels, it can change that carrier's mass severalfold, and the other values change with the mass.", "With 4f held in the core, the band edges are those of the other electrons, and the real crystal may have a 4f level between them.", "Masses are in electron masses, at the polar phonons' energy from each band edge, and α is the Fröhlich coupling. The model leaves out short-range forces, which can trap a carrier whatever its α.", "The remaining notes are on the crystal's structure and ground state.", "Sm is calculated as trivalent, with its 4f electrons held in the core, so their moment and levels are left out. Its PAW file is pslibrary's, regenerated with an added f projector that was set by agreement with VASP.", "Sm's empty 4f level may really lie below the conduction band, and narrow the gap.", "The gap in r²SCAN+rVV10 is typically 20 to 30% too narrow, by our tests."], "values": {"electron_frohlich_coupling": 1.12, "electron_polaron_binding_meV": 24, "electron_polaron_mass_m_e": 0.3, "hole_frohlich_coupling": 2.01, "hole_polaron_binding_meV": 44, "hole_polaron_mass_m_e": 1.2, "mean_longitudinal_polar_phonon_meV": 21}, "structure": {"cell": {"a": 4.302, "b": 18.905, "c": 13.325}, "sites": [["Ba", "4a", 0, 0.1164, 0], ["Ba", "4a", 0, 0.1312, 0.3675], ["Sm", "4a", 0, 0.211, 0.6646], ["In", "4a", 0, 0.4486, 0.2449], ["Se", "4a", 0, 0.0481, 0.6322], ["Se", "4a", 0, 0.2909, 0.021], ["Se", "4a", 0, 0.3143, 0.3158], ["Se", "4a", 0, 0.3588, 0.6813], ["Se", "4a", 0, 0.4948, 0.9166]], "relaxed_in": "r²SCAN+rVV10", "starting_structure": "a measured one from the Crystallography Open Database"}, "ground_state": {"method": "r²SCAN+rVV10", "program": "our DFT code", "energy_above_hull_meV_per_atom": 0, "magnetic_order_without_4f_moments": "none"}, "notes_on_the_results": {"notes": ["ε∞ is 6.21 and ε₀ is 13.4, and 1/ε∞ − 1/ε₀, as a mean over directions, is 0.0865. The longitudinal polar modes that screen most lie between 15 and 29 meV.", "Electrons, at Γ: the conductivity mass is 0.25, and α uses ⟨√m⟩² = 0.25. Summed over the polar modes, α is 1.12, and with a mean phonon of 21 meV the length √(ħ/2mω) is 26.8 Å. The polaron is bound by 24.1 meV, and its mass is 0.30.", "Holes, at Γ: the conductivity mass is 0.66, and α uses ⟨√m⟩² = 0.83. Summed over the polar modes, α is 2.01, and with a mean phonon of 21 meV the length √(ħ/2mω) is 14.7 Å. The polaron is bound by 43.7 meV, and its mass is 1.2. With the band's anisotropy, the coupling adds to the polaron's mass, to first order, as α = 2.92 would in a round band. By direction and band, the masses run from about 0.21 to 2.0 or more, so one mass stands for them only roughly. The band is no ellipsoid, and by a rough estimate its warping could change the polaron's mass by a tenth to a fifth.", "Each band within 0.12 eV of an edge is calculated out to 0.4 Å⁻¹ from it, and interpolated smoothly between the calculated directions. The conductivity mass is from the carriers' mean squared speed in those bands, by Boltzmann's weights. Their kT is set to two fifths of the phonons' energy, so that a parabolic band's current would be carried at that energy.", "For the coupling and the range of masses, a band is taken as a parabola in each direction, which understates α and the polaron's mass where it flattens further out. Where it doesn't reach the phonons' energy, the parabola is fitted where it comes nearest to that, and is rough. In the coupling, a split-off band counts by its Boltzmann factor at 300 K, or is left out if it's over 0.04 eV away and flat in some direction. A polaron's mass is the conductivity mass times the factor that Feynman's whole solution gives for the ellipsoid that best fits its band."]}, "run_times": {"this_property": ["Our DFT code, r²SCAN+rVV10 finite-difference Γ-point phonons with their ground state (18 atoms, 40 k-points): 15 min on 16 vCPUs (AMD EPYC).", "Our DFT code, r²SCAN DFPT permittivity and Born charges with their ground state, 2 runs (18 atoms): 11 min (40 k-points, 80-point k-mesh for the field's response in a reduced basis) and 20 min (120 k-points, 576-point k-mesh for the field's response in a reduced basis) on 16 vCPUs.", "Our DFT code, r²SCAN+rVV10 single point with band energies (18 atoms, 20 k-points, bands at 56 k-points): 42 s on 16 vCPUs (Intel Xeon).", "Together these used 12 vCPU-hours."]}}